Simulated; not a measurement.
{"formula": "Y3CoAl", "space_group": "C2/m", "property": "magnetic ordering temperature, exchange couplings and magnons", "method": {"name": "r²SCAN linear response, with a classical Monte Carlo", "program": "The DFT code and UppASD 6.0.2"}, "notes": ["The spins are turned slightly, with all the electrons free to relax, and the energy is mapped on E = −Σ J e·e over pairs of unit vectors, so a positive J favours parallel spins.", "The response is on a k-mesh of 200 points, with 212 empty bands and a smearing of 0.1 eV.", "The Curie–Weiss temperature is much rougher than an ordering temperature, and can have the wrong sign where couplings compete.", "A coupling's neighbours are the number of such pairs that an atom of its first site has, on average.", "The remaining notes are on the crystal's structure and ground state.", "r²SCAN puts the magnetic metals Cr, Fe and Co too low in energy beside many of their compounds, so one that has been made can seem unstable, most of all where that element is among its competing phases.", "r²SCAN can give a metal moments that are too large, or that the real one lacks, and can choose the wrong order."], "caution": "Some of these results are doubtful; see the notes after them.", "structure": {"cell": {"a": 10.072, "b": 6.352, "c": 8.623, "beta": 115.81}, "sites": [["Y", "4i", 0.0199, 0, 0.2276], ["Y", "4i", 0.2986, 0, 0.6702], ["Y", "4i", 0.3147, 0, 0.1333], ["Co", "4g", 0, 0.32, 0], ["Al", "4h", 0, 0.2944, 0.5]], "relaxed_in": "r²SCAN", "starting_structure": "a calculated one from the Alexandria database"}, "values": {"neel_temperature_K": 137, "mean_field_temperature_K": 319, "curie_weiss_temperature_K": 247, "model_keeps_the_order": true, "magnon_bandwidth_meV": 239, "mean_spins_within_spheres_μB": {"Co": 1.14}, "chief_couplings": [{"pair": "Co–Co", "distance_Å": 2.29, "neighbours": 1, "spins": "parallel", "J_meV": 50.8}, {"pair": "Co–Co", "distance_Å": 4.06, "neighbours": 1, "spins": "parallel", "J_meV": 8.2}, {"pair": "Co–Co", "distance_Å": 6.35, "neighbours": 2, "spins": "parallel", "J_meV": 5.8}, {"pair": "Co–Co", "distance_Å": 8.48, "neighbours": 4, "spins": "opposed", "J_meV": -0.6}, {"pair": "Co–Co", "distance_Å": 8.92, "neighbours": 2, "spins": "opposed", "J_meV": -2.0}]}, "ground_state": {"method": "r²SCAN", "program": "dft", "energy_above_hull_meV_per_atom": 90, "magnetic_order": "antiferromagnetic"}, "notes_on_the_results": {"notes": ["In this calculation it is a metal.", "All of one atom's couplings add up to: Co +82.4 meV. In such a sum each counts as positive where it favours this order. The model fades them out between 7 and 14 Å, and each sum is of the faded ones, though the chief couplings are given whole. In the model, parallel spins lie 9.3 meV per spin above this order, with the structure held.", "In the model this order is stable against every small turn, so no spiral, canting or other order lies lower.", "Moments this small change their size as they turn, which the model leaves out, so the temperatures may be wrong by a factor of two or more.", "The magnons are from linear spin-wave theory without anisotropy, and long waves travel at 29 km/s in the fastest direction and 6.3 in the slowest. But the long waves depend too much on distant couplings for that to be given as a value. The higher magnons would be broadened by the electrons' spin flips. The model holds these small moments at a fixed size, so its magnons may be far off."]}, "run_times": {"this_property": ["r²SCAN single point (20 atoms, 36 k-points, spin-polarised, light settings): 20 s on 16 vCPUs (Intel Xeon).", "r²SCAN single point with exchange couplings (20 atoms, 200 k-points, spin-polarised): 2.5 h on 16 vCPUs (Intel Xeon).", "UppASD, classical Heisenberg Monte Carlo temperature scan with the model's ground state and spin waves (4 spins and 176 couplings per cell, supercells of some thousands of spins): 22 s on 16 vCPUs (Intel Xeon).", "Together these used 39 vCPU-hours."]}}